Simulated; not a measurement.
{"formula": "MgB7", "space_group": "Imma", "property": "band gap's change with temperature", "method": {"name": "the non-adiabatic theory of Allen, Heine and Cardona, with r²SCAN's electrons and harmonic phonons from displaced atoms in a supercell", "program": "VASP 6.6.1, with our DFT code for the Born charges and the electronic permittivity; UPET 0.3.1 for the learned potentials; phonopy 4.13.0 to test the phonons; and our own scripts for the force constants, the longest polar waves and Fröhlich's estimate", "known_error": "In our tests on tetrahedral group IV, III–V and II–VI semiconductors, 12 slopes near 300 K were typically 12% off measurement, mostly too gentle, and 15 zero-point shifts 40% off (most against the values in Miglio et al., arXiv:2011.12765), mostly too large in size, but other crystals may err far more: in LiH the method missed nearly all of the gap's measured fall from 0 to 300 K."}, "notes": ["Each shift, and each change of the cell, is from the static crystal, whose atoms are at rest. A band edge's shift is positive upward in energy. The edges' wave vectors are the ground state's, and a real or warm crystal may order its valleys otherwise. Excitons, spin–orbit coupling and the phonons' anharmonicity are left out.", "The phonons were calculated in one supercell, of 128 atoms and with one wave vector for its electrons, and interpolated to a mesh of 12×12×12, with a correction for longer polar waves.", "A broadening of the levels by 20 meV leaves the polar phonons' part of the slope unsure by about 20%, and usually too steep.", "Fröhlich's binding, αħω, is what the field of the polar phonons alone would give a carrier at its band edge, and is only for comparison. Its mass is the square of the mean of √m over directions and over the edge's bands, a polar phonon's energy from the edge.", "A band edge's k is in the reciprocal vectors of the cell that is given.", "The remaining notes are on the crystal's structure and ground state.", "The gap in r²SCAN is typically 20 to 30% too narrow, by our tests."], "caution": "Some of these results are doubtful; see the notes after them.", "structure": {"cell": {"a": 5.957, "b": 10.436, "c": 8.1}, "sites": [["Mg", "4c", 0.25, 0.25, 0.25], ["Mg", "4e", 0, 0.25, 0.6348], ["B", "8h", 0, 0.0825, 0.1761], ["B", "8h", 0, 0.1411, 0.3843], ["B", "8h", 0, 0.1662, 0.9755], ["B", "16j", 0.1557, 0.0637, 0.8368], ["B", "16j", 0.2468, 0.078, 0.0447]], "relaxed_in": "r²SCAN", "starting_structure": "a measured one from the Crystallography Open Database"}, "values": {"slope_at_300_K_meV_per_K": null, "zero_point_shift_meV": null, "shift_at_300_K_meV": null, "change_from_0_to_300_K_meV": null, "band_gap_at_300_K_in_r²SCAN_eV": null, "by_vibrations_at_a_fixed_lattice": {"slope_at_300_K_meV_per_K": -0.39, "zero_point_shift_meV": -248, "shift_at_300_K_meV": -315}, "valence_edge_at_a_fixed_lattice": {"at": "a point near k = (0.17, 1, 0)", "slope_at_300_K_meV_per_K": 0.24, "zero_point_shift_meV": 144, "shift_at_300_K_meV": 187}, "conduction_edge_at_a_fixed_lattice": {"at": "a point near k = (0.27, 0, 0.15)", "slope_at_300_K_meV_per_K": -0.14, "zero_point_shift_meV": -104, "shift_at_300_K_meV": -129}, "frohlich_coupling": {"hole": 2.3, "electron": 1.8}, "frohlich_binding_meV": {"hole": 44, "electron": 34}, "frohlich_mass_m_e": {"hole": 1.2, "electron": 0.68}, "mean_electronic_permittivity": 8.6, "mean_static_permittivity": 34.3, "mean_polar_phonon_meV": 19, "mean_phonon_meV": 80, "rms_displacement_along_one_axis_pm": {"B": {"0 K": 5.0, "300 K": 5.7}, "Mg": {"0 K": 6.1, "300 K": 11.1}}}, "ground_state": {"method": "r²SCAN", "program": "our DFT code", "energy_above_hull_meV_per_atom": 0, "band_gap_eV": 1.69, "magnetic_order": "none"}, "notes_on_the_results": {"notes": ["The thermal expansion is left out, since in the learned potential PET-OMAD, which relaxes the structure in place of DFT, some modes change so steeply with strain that the approximation fails by 300 K, as it does near a soft mode or in a very anharmonic crystal.", "Taken at face value it gives a mean linear coefficient of 1.4 × 10⁻⁶/K.", "Without the expansion there are no totals, and the values at a fixed lattice aren't those of a real crystal.", "Halving that mesh moves the shifts at 0 and 300 K by 26 and 18 meV, and the slope by 0.03 meV/K.", "Another valley lies close to the conduction edge, and may shift differently.", "The valence edge's shift was taken 0.10 Å⁻¹ from it, at the nearest point that the sums' meshes hold, which makes it less sure.", "The conduction edge's shift was taken 0.11 Å⁻¹ from it, at the nearest point that the sums' meshes hold, which makes it less sure.", "In VASP's runs for the vibrations, the gap between the wave vectors of the ground state's edges is 1.67 eV before any shift."]}, "run_times": {"this_property": ["Our DFT code, r²SCAN single point (32 atoms, 72 k-points): 9 s on 4 vCPUs (AMD EPYC).", "Our DFT code, r²SCAN DFPT permittivity and Born charges with their ground state (32 atoms, 72 k-points, 288-point k-mesh for the field's response in a reduced basis): 77 s on 16 vCPUs (AMD EPYC).", "The learned potential PET-OMAD, relaxation, and quasi-harmonic phonons in supercells (32-atom unit cell): 4.6 min on 16 vCPUs (Intel Xeon).", "Our DFT code, r²SCAN single point with band energies, 5 runs (32 atoms, 45 k-points): from 9 s (bands at 1 k-point) to 18 s (bands at 6 k-points) on 4 vCPUs, summing to 59 s.", "Our DFT code, r²SCAN single point with band energies, 2 runs (32 atoms, 45 k-points): 7 s (bands at 27 k-points) and 8 s (bands at 34 k-points) on 16 vCPUs (AMD EPYC)."]}}